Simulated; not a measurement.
{"fragment": "I", "formula": "I", "covered_by": "Rh*, 32 in the cell, or 20.2 a nm²", "face": "MnP-type RhSi(011)", "about": "Part of a network of reactions for the thermal atomic layer deposition of RhSi on itself. The slab was cut from the crystal at rev-vdW-DF2's lattice (a = 5.570, b = 3.107, c = 6.393 Å), and is 7.0 Å thick, with its lowest 50% of atoms held and Si outermost. In rev-vdW-DF2 it had the lowest surface energy of 38 endings of 9 low-index faces that aren't polar, each in its smallest cell, at chemical potentials midway between those of the film's equilibria with its two neighbouring solids. In rev-vdW-DF2's tests of this slab with Cl, CO and an adatom, a finer k-mesh than the energies' moved an energy of adsorption by up to 0.02 eV (1.2%), and more held layers by 0.05 eV (3.8%), where the percentages are of those energies' mean size. The film is taken to be this form of the crystal, though it may grow in another, or be amorphous.", "method": "Plane-wave PAW DFT in our DFT code. rev-vdW-DF2 made the structures and vibrations, from starts that learned potentials proposed, and r²SCAN+rVV10, optB88-vdW and RPBE are single points on those structures. optB88-vdW is close kin to rev-vdW-DF2, so their agreement shows little. RPBE has no dispersion, so it binds large fragments too weakly, to the slab and to each other. A star marks what is adsorbed. Energies are electronic, with no zero-point energy unless they say so. PET-MAD ran with D3 dispersion. The slab is Rh48Si48, with its lowest 48 atoms held, in a cell of 1.58 nm² by 25 Å, with a dipole correction. Its k-mesh is 2×2 shifted for structures and 2×2 shifted for energies, which are extrapolated from a Gaussian smearing of 0.2 eV. Each energy had a search for lower electronic states. rev-vdW-DF2's also tested for a magnet, and the other methods have spin only where it found one. In a bond or a structure the slab's atoms are marked (s) and the layer's (l), and z is from the slab's highest atom under the layer alone. Atoms count as bonded within 1.22 times the sum of their covalent radii plus 0.1 Å, and hollows of different stacking aren't told apart. Wavenumbers are with the slab held still, so by the reduced mass the stretch of a bond to one of its atoms is too low, by up to about half where that atom is much the lighter. The layer is held still too, so the stretch of a heavy atom's bond to one of its light atoms can be several times too low. The layer serves as the surface. Its atoms stay near their places in the lowest arrangement found in which all touch the slab, and none of the slab's moves by over about 1.8 Å. Each energy is taken against that layer alone. Whatever the equation names is added to the whole layer. Whether such a layer would form, or last at a process's temperature, isn't tested here.", "the_layer_alone_in_rev-vdW-DF2": {"copies_by_their_bonds": {"Rh to 4 Rh and 2 Si": 8, "Rh to 1 Rh and 2 Si": 8, "Rh to 1 Si": 8, "Rh to 1 Rh and 1 Si": 8}, "contacts_of_bonding_length_between_copies": {"Rh–Rh": 96}, "it_rebuilds_the_face": "It moves atoms of the slab by up to about 0.8 Å."}, "known_errors": ["Against 9 binding energies of H, O and small molecules on Ru, Rh and Ir, derived from measurements, the mean absolute error was 0.33 eV (29% of the mean size) in rev-vdW-DF2, 0.49 (43%) in r²SCAN+rVV10, 0.33 (29%) in optB88-vdW and 0.29 (25%) in RPBE. In rev-vdW-DF2, all of them were too strong. RPBE's error is mostly that of NH₃ and two alkanes, which it binds too weakly or not at all. In rev-vdW-DF2, 7 differences between them of over 0.2 eV (0.61 on average) were 25% off, and 100% had the right sign. So rev-vdW-DF2 missed our pass mark (0.2 eV and 25%, with differences under 50% off and 85% right in sign). Trends between faces are barely tested. No measured case had a halogen, a precursor or a large ligand, or was on Mo or a compound.", "That check is of clean faces. Among spectators only two values were checked, water's binding among O on Ru and CO's barrier to burning among O on Rh (with 0.44 of a layer, against the measured 0.5), and the mean absolute error was 0.18 eV (20% of the mean size) in rev-vdW-DF2, 0.33 (37%) in r²SCAN+rVV10, 0.18 (21%) in optB88-vdW and 0.27 (30%) in RPBE. These are too few for a pass.", "A lower arrangement may exist. A fragment that is no step's reactant has seldom had such a start.", "Of 161 random states and tops on covered faces, a search twice as long from another seed found one lower by over 0.1 eV for 29 (18%), by 1.12 eV at most, and only a higher one for 25. It found one for 1 of the 2 that had none.", "In 14 random cases with no spin in the narrower cells, VASP's r²SCAN+rVV10 gave the saddles' heights over their two ends within 0.008 eV of this program's on average (1.0% of their mean size), and 0.04 eV at worst."], "search": "The learned potential PET-MAD relaxed 32 starts. Another learned potential relaxed the lowest again, with more starts. DFT relaxed 4 of the proposed structures.", "reaction": "I(g) → I*", "its_energy_eV": {"covered": {"rev-vdW-DF2": -3.65, "r²SCAN+rVV10": -3.9, "optB88-vdW": -3.57, "RPBE": -2.95, "range": "0.95 eV, 27% of their mean size (0.33 eV without RPBE)", "signs": "agree"}, "clean": {"rev-vdW-DF2": -2.57, "r²SCAN+rVV10": -2.59, "optB88-vdW": -2.54, "RPBE": -1.91}}, "rise_from_the_clean_face_eV": {"rev-vdW-DF2": -1.08, "r²SCAN+rVV10": -1.31, "optB88-vdW": -1.03, "RPBE": -1.04, "range": "0.28 eV, 25% of their mean size (0.28 eV without RPBE)", "signs": "agree"}, "in_rev-vdW-DF2": {"bonded": "I to 3 Rh", "bonded_on_the_clean_face": "I to 2 Rh and 1 Si", "bonds_to_the_slab_Å": {"I1–Rh(l)": [2.67, 2.69, 2.69]}, "bader_charge_e": -0.06, "work_function_eV": {"the_layer_alone": 5.11, "with_it": 4.97}, "wavenumbers_cm-1": "46 89 124", "structure_Å": "I1 0.00 0.00 4.02; Rh(l) 0.58 -0.16 1.42; Rh(l) -0.46 2.13 2.43; Rh(l) -1.30 -1.76 2.45"}, "run_times": ["a search for a fragment's layers with the learned potential PET-MAD (132 atoms): 3,037 s on 16 vCPUs (AMD EPYC).", "anneals by molecular dynamics, and relaxations with a learned potential, and not DFT (128 atoms): 124 s on one shared H100.", "relaxations with a learned potential, and not DFT, 2 runs (128 to 129 atoms): 2 s each on one shared H100.", "rev-vdW-DF2 relaxation of a slab in our DFT code, 8 runs (128 to 129 atoms): 249 to 703 s each on 16 vCPUs (AMD EPYC, Intel Xeon).", "rev-vdW-DF2 single point on a slab in our DFT code, with a search for lower electronic states, 4 runs (128 to 129 atoms): 186 to 1,416 s each on 16 vCPUs (AMD EPYC, Intel Xeon).", "a search for a fragment's poses with the learned potential PET-MAD (129 atoms): 89 s on 16 vCPUs (AMD EPYC).", "r²SCAN+rVV10 single point on a slab in our DFT code, with a search for lower electronic states, 2 runs (128 to 129 atoms): 221 to 330 s each on 16 vCPUs (AMD EPYC, Intel Xeon).", "optB88-vdW single point on a slab in our DFT code, with a search for lower electronic states, 2 runs (128 to 129 atoms): 86 to 151 s each on 16 vCPUs (Intel Xeon).", "RPBE single point on a slab in our DFT code, with a search for lower electronic states, 2 runs (128 to 129 atoms): 82 to 127 s each on 16 vCPUs (Intel Xeon).", "rev-vdW-DF2 force constants of an adsorbate by finite differences in our DFT code (129 atoms): 370 s on 16 vCPUs (Intel Xeon)."]}